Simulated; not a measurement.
{"fragment": "Al(CH3)2Cl2", "formula": "AlC2H6Cl2", "face": "η₂-CuAl(001)", "about": "Part of a network of reactions for the thermal atomic layer deposition of CuAl on itself. The slab was cut from the crystal at rev-vdW-DF2's lattice (a = 12.064, b = 4.085, c = 6.914 Å), and is 11.3 Å thick, with its lowest 70% of atoms held and Al and Cu outermost. That cell is monoclinic, with β = 124.9°. In rev-vdW-DF2 it had the lowest surface energy of 43 endings of 6 low-index faces that aren't polar, each in its smallest cell, at chemical potentials midway between those of the film's equilibria with its two neighbouring solids. In rev-vdW-DF2's tests of this slab with Cl, CO and an adatom, a finer k-mesh than the energies' moved an energy of adsorption by up to 0.02 eV (1.6%), a wider cell (where the site was the same) by 0.01 eV (1.1%), and more held layers by 0.05 eV (3.6%), where the percentages are of those energies' mean size. The film is taken to be this form of the crystal, though it may grow in another, or be amorphous.", "method": "Plane-wave PAW DFT. rev-vdW-DF2 made the structures and vibrations, from starts that learned potentials proposed, and r²SCAN+rVV10, optB88-vdW and RPBE are single points on those structures. optB88-vdW is close kin to rev-vdW-DF2, so their agreement shows little, and RPBE has no dispersion, so it binds large fragments too weakly. A star marks what is adsorbed. Each fragment is alone in its cell on a clean face, where a film that grows is crowded and rough. Energies are electronic, with no zero-point energy unless they say so. The slab is Al60Cu55, with its lowest 80 atoms held, in a cell of 1.23 nm² by 30 Å, with a dipole correction. Its k-mesh is 2×2 shifted for structures and 3×3 shifted for energies, which are extrapolated from a Gaussian smearing of 0.2 eV. Each energy had a search for lower electronic states. rev-vdW-DF2's also tested for a magnet, and the other methods have spin only where it found one. Free molecules and solids were relaxed in rev-vdW-DF2 too, in cells and meshes of their own, and each method has one cutoff for them and the slab. Atoms count as bonded within 1.22 times the sum of their covalent radii plus 0.1 Å, and hollows of different stacking aren't told apart. Wavenumbers are with the slab held still, so by the reduced mass the stretch of a bond to one of its atoms is too low, by up to about half where that atom is much the lighter.", "search": "The learned potential PET-MAD relaxed 112 starts, which were made by docking it at random sites. It then tried 96 changes to the lowest. Another learned potential relaxed 144 more starts. DFT relaxed 5 of the proposed structures.", "known_errors": ["Against 9 binding energies of H, O and small molecules on Ru, Rh and Ir, derived from measurements, the mean absolute error was 0.33 eV (29% of the mean size) in rev-vdW-DF2, 0.49 (43%) in r²SCAN+rVV10, 0.33 (29%) in optB88-vdW and 0.29 (25%) in RPBE. In rev-vdW-DF2, all of them were too strong. RPBE's error is mostly that of NH₃ and two alkanes, which it binds too weakly or not at all. In rev-vdW-DF2, 7 differences between them of over 0.2 eV (0.61 on average) were 25% off, and 100% had the right sign. So rev-vdW-DF2 missed our pass mark (0.2 eV and 25%, with differences under 50% off and 85% right in sign). Trends between faces are barely tested. No measured case had a halogen, a precursor or a large ligand, or was on Mo or a compound.", "In all 26 whole reactions that were checked against tabulated enthalpies (of metal halides, carbonyls and RuO₄), all four methods put the way from the gaseous precursor to the film too far uphill, by a mean 1.6 to 1.9 eV a molecule (47% to 57% of the mean size). Their spread doesn't show this error, and how it's shared among the steps is unknown.", "A random 75 early fragments were searched again, about three times as hard and from another seed. In rev-vdW-DF2 that found a state over 0.1 eV lower (3% of a mean formation energy) in 6 of them, by at most 0.8 eV. The larger ones among them had had about 50 to 65 starts on PET-MAD, where later ones have 112."], "first_starts_that_became_something_else_on_PET-MAD": {"Al(CH3)2Cl* + Cl*": 28, "Al(CH3)Cl2* + CH3*": 17}, "formation_energy_eV": {"reaction": "Al(solid) + 2 CH4(g) + 2 HCl(g) → Al(CH3)2Cl2* + 2 H2(g)", "rev-vdW-DF2": -3.05, "r²SCAN+rVV10": -3.16, "optB88-vdW": -3.49, "RPBE": -1.9, "range": "1.59 eV, 55% of their mean size (0.44 eV without RPBE)", "signs": "agree"}, "in_rev-vdW-DF2": {"bonded": "Cl to 1 Al (×2)", "bonds_to_the_slab_Å": {"Cl10–Al(s)": [2.38], "Cl11–Al(s)": [2.38]}, "own_bonds_Å": {"Al1–C2": 1.95, "Al1–C6": 1.95, "Al1–Cl10": 2.33, "Al1–Cl11": 2.33}, "bader_charge_e": -0.95, "bader_charges_e": {"Al1": 2.29, "C2": -0.71, "C6": -0.73, "Cl10": -0.89, "Cl11": -0.89}, "work_function_eV": {"clean": 4.09, "with_it": 4.28}, "largest_move_of_a_slab_atom_Å": 0.33, "poses_and_their_eV_above_it_on_the_structures_mesh": [["Cl to 1 Al (×2)", 0.0], ["Cl to 1 Al (×2)", 0.06], ["Al to 3 Al and 1 Cu; C to 1 Al; Cl to 1 Al (×2)", 0.32]], "structure_Å": "Al1 0.00 0.00 3.57; C2 -0.58 -0.99 5.15; H3 -1.13 -1.91 4.88; H4 -1.25 -0.38 5.77; H5 0.28 -1.28 5.77; C6 0.99 1.68 3.55; H7 0.42 2.47 4.07; H8 1.95 1.57 4.08; H9 1.22 2.05 2.54; Cl10 1.20 -1.59 2.36; Cl11 -1.98 0.28 2.36; Al(s) 1.71 -1.04 0.10; Al(s) -1.74 1.00 0.10"}, "doubts": ["Some of these results are doubtful; see the notes after them."], "notes_on_the_results": {"doubts": ["In DFT 1 of its 5 starts didn't stay whole, and the lowest of those became Al(CH3)2Cl* + Cl*, so this minimum may be a high and short-lived one, whose energy is no guide to how strongly the face binds it."]}, "run_times": ["a search for a fragment's poses with the learned potential PET-MAD (126 atoms): 1,013 s on 16 vCPUs (AMD EPYC).", "relaxations with a learned potential, and not DFT (126 atoms): 28 s on one shared H100.", "rev-vdW-DF2 relaxation of a slab, 6 runs (115 to 126 atoms): 109 to 353 s each on 16 vCPUs (AMD EPYC, Intel Xeon).", "rev-vdW-DF2 single point on a slab, with a search for lower electronic states, 3 runs (115 to 126 atoms): 36 to 828 s each on 16 vCPUs (AMD EPYC, Intel Xeon).", "r²SCAN+rVV10 single point on a slab, with a search for lower electronic states, 2 runs (115 to 126 atoms): 228 to 759 s each on 16 vCPUs (AMD EPYC, Intel Xeon).", "optB88-vdW single point on a slab, with a search for lower electronic states, 2 runs (115 to 126 atoms): 87 to 135 s each on 16 vCPUs (AMD EPYC, Intel Xeon).", "RPBE single point on a slab, with a search for lower electronic states, 2 runs (115 to 126 atoms): 64 to 85 s each on 16 vCPUs (AMD EPYC).", "rev-vdW-DF2 force constants of an adsorbate by finite differences in the DFT code, 2 runs (126 atoms): 1,243 to 1,410 s each on 16 vCPUs (Intel Xeon)."]}